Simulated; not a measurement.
{"film": "amorphous In–Ga–Zn oxide (In:Ga:Zn = 1:3:2)", "defect": "one added H", "method": "Plane-wave PAW DFT in VASP 6.6.1, with the potentials In_d, Ga_d_GW, Zn, O and H, at 450 eV, in a periodic amorphous cell of about 72 metal atoms, made self-consistent at the one k-point (¼, ¼, ¼). Each run begins with a rough one in PBEsol, which in a charged cell gives a BRMIX warning, as it starts from neutral atoms. Every run is a single point at a structure that r²SCAN relaxed in our DFT code, in a cell that a learned potential had quenched. A defect's structure is a minimum from a search about one site. It needn't be the lowest there, nor its charge the stable one. The cell has one defect for about 100 O, and a uniform background cancels any charge. Its O are matched to the perfect film's by the least movement, which also names any vacant site, and a distance from the defect is from the nearest of that site and its H. r²SCAN and LAK are meta-GGAs, and HSE06 is a screened hybrid. A shift is a core electron's binding energy, as XPS sees it, less its element's mean in the perfect cell. An initial-state shift has no hole, and is that of the depth of r²SCAN's 1s level, for the metals too. A shift with the hole comes from the cost in total energy of taking an electron from one atom's O 1s, In 3d, Ga 2p or Zn 2p shell and out of the cell, while the valence electrons relax, without spin, and the atoms and the other core electrons are held. That cost less the 1s level's depth is set against its mean over eight O, or two atoms of that metal, drawn at random from the perfect cell, and the difference is added to the initial-state shift. A defect's cell is aligned with the perfect one on the levels of the half of the atoms that lie furthest from the defect. The atoms described are any hydroxyl's O, the nearest metal to any H on metal and, where electrons are trapped, the nearby metal or pair of metals whose spheres gain most s electrons in r²SCAN. Beside an H, those must also match the metals that hold the electrons in our DFT code. If that leaves no O or no metal, the most changed one is added, which is that within 4 Å whose 1s level the defect moves most, up or down. In, Ga and Zn count as bonded to O within 2.65, 2.35 and 2.5 Å, and to H within 2.45, 2.2 and 2.25, and H to O within 1.3.", "film's_making": "The film is modelled by 8 cubic, periodic and stoichiometric cells of 168 atoms, with no surface and no hydrogen of their own. A learned potential cooled each from a melt, at 10 K/ps from 1,900 to 700 K, at no pressure. r²SCAN relaxed the cells to zero pressure, though a cube keeps a shear stress of about 1 GPa, and aged them: it put a vacancy (neutral, and +2) or a proton at each O, or a hydride beside each metal atom, relaxed, undid that and relaxed again, and kept any form that was over 0.04 eV lower with no O–O or metal–metal bond. A wider search can still find lower ones. A sputtered or ALD film isn't made so, and its structure may differ.", "known_errors": "An initial-state shift can have the wrong sign beside a defect: in our first 450 or so defects, r²SCAN's hole added 0.4 to 1.0 eV at a hydroxyl, and took 0.3 to 1.0 eV from a metal with trapped electrons, 0.2 ± 0.1 from a hydride's metal and 0.1 ± 0.2 from an O beside a vacancy. Beside a charged defect that was alone, with no free carriers, the shifts would be roughly 0.2 eV higher for each positive charge and lower for each negative one, which can be 100% of them, and that isn't added. The few drawn atoms leave the zero of the shifts with a hole unsure by about 0.04 eV, or 8% of a shift of 0.5 eV. In five defects' cells, a cutoff of 600 eV or four k-points moved r²SCAN's shifts by at most 0.01 eV, or 2% of their mean size. Between gases, such shifts were within about 5% of those of PySCF with all electrons, though each metal had only two or three gases. No larger cell was tried, and no second code has repeated a film.", "lab_check": "Against hydroxyls' measured O 1s shifts in eight crystalline hydroxides and oxyhydroxides, r²SCAN's were 14% (0.16 eV) off on average, mostly too small, which passes our bar of 25%. LAK's and HSE06's were 12% off. In amorphous InGaZnO₄, ZnGa₂O₄ and ZnAl₂O₄, seven separations of O 1s from a metal's line, less the same in that metal's own oxide, were 92% (0.23 eV) off in r²SCAN, which misses that bar, though the sources themselves scatter by 0.1 to 0.3 eV. The shifts of metal–metal bonds in GaSe and InSe had the right sign and were 33% too small, but are too few for a test. No shift at a vacancy or a hydride was checked.", "series": "XPS shifts: added H atoms in amorphous In–Ga–Zn oxide (In:Ga:Zn = 1:3:2)", "cell": {"name": "cell 8, site 108", "atoms_with_no_defect": "In12 Ga36 Zn24 O96", "side_Å": 12.84, "film's_density_g/cm³": 5.48}, "charge": "+1", "hydrogen_is": "a hydroxyl", "atoms_within_4_Å_of_the_defect_or_described_below,_by_their_numbers_in_this_cell,_xyz_in_Å": "H 168: 0.00 0.00 0.00; O 104: 0.22 -0.87 0.36; O 129: -0.38 1.96 0.42; Ga 28: 0.80 -1.88 -1.15; Ga 26: -1.41 1.03 1.64; Zn 69: 1.47 -0.38 1.94; O 132: 1.93 -0.45 -1.79; O 118: -0.39 1.44 -2.34; O 126: -2.71 0.15 0.62; O 73: -0.12 0.38 2.78; O 159: 2.68 0.77 0.75; Zn 49: 1.61 2.37 0.40; O 108: -0.76 -1.79 -2.22; Ga 36: -1.07 2.68 -1.14; Ga 17: 1.44 1.25 -2.49; Zn 71: -1.22 -0.09 -3.15; O 122: 0.33 -3.50 -0.20; Ga 44: 3.51 -0.28 -0.56; O 78: 2.99 -2.06 -0.07; Zn 60: -2.68 -1.97 -1.72; O 153: 2.14 2.67 -1.52; Ga 19: -1.13 -3.58 0.86; O 152: -2.74 -2.73 0.18; Ga 46: -3.32 -1.39 1.44; Zn 51: -3.69 0.92 -0.89; O 75: 2.21 -2.06 2.62", "about_this_form": ["The film doesn't go back once this defect is undone, so its changes include a lasting rearrangement."], "atoms": [{"line": "O 1s of atom 104", "is": "a hydroxyl's O", "neighbours_(and_how_many_O_each_metal_has)": "Ga at 1.91 Å (5 O), Zn at 2.07 Å (5 O); H at 0.971 Å", "from_the_defect_Å": 0.97, "in_the_perfect_film": "Ga at 1.91 Å (4 O), Ga at 1.94 Å (5 O), Zn at 2.01 Å (4 O)", "moved_from_there_Å": 0.51, "initial-state_shift_in_r²SCAN_eV": -0.01, "of_which_the_change_from_the_perfect_film_eV": 0.59, "shift_with_the_hole_eV": {"r²SCAN": 0.69, "LAK": 0.84, "HSE06": 0.68}}, {"line": "Ga 2p of atom 19", "is": "the most changed metal within 4 Å", "neighbours": "O at 1.81, 1.83, 1.91 and 1.95 Å; nearest metal Zn at 2.96 Å", "from_the_defect_Å": 3.86, "in_the_perfect_film": "O at 1.83, 1.83, 1.91 and 2.02 Å; nearest metal Ga at 2.79 Å", "moved_from_there_Å": 0.72, "initial-state_shift_in_r²SCAN_eV": 0.34, "of_which_the_change_from_the_perfect_film_eV": 0.21, "shift_with_the_hole_eV": {"r²SCAN": 0.37, "LAK": 0.36, "HSE06": 0.4}}], "other_atoms_within_4_Å": {"columns": "the atom (and its neighbours), its distance from the defect in Å, its initial-state shift in r²SCAN, and the change in that from the perfect film, in eV", "rows": ["O 129 (Ga2Zn) 2.04 -0.03 0.12", "Ga 28 (5 O) 2.34 -0.25 -0.04", "Ga 26 (4 O) 2.40 0.08 0.10", "Zn 69 (5 O, was 4 O) 2.46 -0.40 0.07", "O 132 (Ga3Zn) 2.67 0.17 -0.10", "O 118 (Ga2Zn) 2.78 0.27 0.06", "O 126 (Ga2Zn) 2.78 0.14 0.10", "O 73 (Ga2Zn) 2.81 0.03 0.13", "O 159 (InGaZn2) 2.88 -0.10 -0.04", "Zn 49 (4 O) 2.89 0.00 0.11", "O 108 (GaZn3) 2.96 -0.20 -0.03", "Ga 36 (4 O) 3.11 -0.04 0.11", "Ga 17 (4 O) 3.13 -0.01 0.02", "Zn 71 (4 O) 3.38 0.02 0.00", "O 122 (Ga3) 3.52 0.08 0.44", "Ga 44 (5 O) 3.56 -0.28 -0.01", "O 78 (InGa2) 3.64 0.04 0.04", "Zn 60 (4 O) 3.75 0.62 -0.04", "O 153 (InGaZn2) 3.75 0.36 0.02", "O 152 (Ga2Zn2) 3.88 1.05 0.07", "Ga 46 (4 O) 3.88 -0.11 -0.02", "Zn 51 (4 O) 3.90 -0.12 0.01", "O 75 (Ga2Zn) 4.00 0.27 0.04"]}, "initial-state_shifts_in_r²SCAN_of_the_cell's_95_O_other_than_a_hydroxyl's": {"mean_change_from_the_perfect_film_of_the_12_within_4_Å_eV": 0.07, "greatest_eV": {"here": 1.05, "at_the_same_sites_in_the_perfect_film": 1.01}, "number_over_+0.8_eV": {"here": 2, "at_the_same_sites_in_the_perfect_film": 2}}, "rough_addition_to_the_shifts_beside_the_defect_if_it_were_alone,_with_no_background_or_free_carriers,_as_a_point_charge_in_the_film's_calculated_static_permittivity_eV": 0.23, "mean_seconds_for_one_hole_on_16_vCPUs,_with_the_last_two_starting_from_r²SCAN's_orbitals": {"the start in PBEsol": 234, "r²SCAN": 418, "LAK": 440, "HSE06": 2933}, "run_times": ["r²SCAN ground state, with core levels and field gradients, in VASP, 2 runs (168 to 169 atoms): 779 to 898 s each on 16 vCPUs (AMD EPYC, Intel Xeon).", "single points with a core hole in r²SCAN, then LAK, then HSE06, in VASP, 2 runs (169 atoms): 3,752 to 4,301 s each on 16 vCPUs (AMD EPYC, Intel Xeon).", "LAK ground state, with core levels and field gradients, in VASP (169 atoms): 1,024 s on 16 vCPUs (Intel Xeon).", "HSE06 ground state, with core levels and field gradients, in VASP (169 atoms): 2,571 s on 16 vCPUs (AMD EPYC)."]}